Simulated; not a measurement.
{"formula": "As2Te3", "space_group": "R-3m", "property": "Seebeck coefficient against doping and temperature", "of": {"carriers": "electrons"}, "method": {"name": "Boltzmann equation at a constant relaxation time, on HSE06's bands with spin–orbit coupling, as our own script fitted them to its levels and r²SCAN's", "program": "The DFT code and BoltzTraP2 26.3.1", "known_error": "In our tests on 16 doped crystals with gaps under 1 eV in r²SCAN, it missed 66 measured coefficients by 20 μV/K in the median, and nine in ten by under 70. Our checks add no k-points between the lines that a note describes, so a value can occasionally be off by several times what they show, above all where many bands cross near an edge, as in a supercell."}, "notes": ["The undoped values hang on the gap, and the coefficient above all on the assumption that electrons and holes have the same relaxation time. At 300 K they hold only for a perfect crystal, since a real one's defects can outnumber so few carriers.", "Each mass is that of one parabolic band with as many electrons and the same conductivity or Seebeck coefficient. Those are of the electrons alone, and count the undoped crystal's own among them.", "The values without an axis are for grains of all orientations side by side.", "While one sign of carrier conducts, the coefficient depends on how the relaxation time changes with energy, and not on its length. The second set of values has scattering in proportion to the density of states, which in doped crystals missed measurements by more, nearly always falling short, and sometimes had the wrong sign.", "Doping only moves the Fermi level in the static crystal's bands, which is crude at 10²¹ per cm³. Phonon drag and polarons are left out, and whether the crystal can be so doped or so heated isn't calculated.", "The remaining notes are on the crystal's structure and ground state.", "A real form can lie above another if it is made at high pressure or temperature. DFT can also misrank two forms, as r²SCAN puts rutile above anatase, and hcp Co above bcc.", "The ground state's two gaps alone don't show whether spin–orbit coupling has inverted the bands."], "caution": "The crystal's structure or ground state is in some doubt; see the notes after the results.", "values": {"net_doping_per_cm3": [1e+18, 1e+19, 1e+20, 1e+21], "seebeck_coefficient_microvolt_per_K": {"300 K": [-378, -199, -91, -41], "600 K": [-265, -320, -169, -86], "900 K": [-101, -227, -234, -123]}, "seebeck_coefficient_with_scattering_by_density_of_states_microvolt_per_K": {"300 K": [-298, -117, -12, 8], "600 K": [-279, -214, -64, -5], "900 K": [-147, -190, -115, -21]}, "seebeck_coefficient_by_axis_microvolt_per_K": {"a": {"300 K": [-379, -200, -91, -38], "600 K": [-293, -320, -167, -81], "900 K": [-128, -242, -231, -116]}, "c": {"300 K": [-373, -194, -92, -56], "600 K": [-126, -317, -178, -111], "900 K": [10, -155, -256, -155]}}, "conductivity_over_relaxation_time_1e18_per_ohm_m_s": {"300 K": [0.26, 2.4, 17, 99], "600 K": [0.37, 1.8, 15, 99], "900 K": [2.0, 2.5, 13, 94]}, "conductivity_over_relaxation_time_by_axis_1e18_per_ohm_m_s": {"a": {"300 K": [0.34, 3.1, 22, 120], "600 K": [0.47, 2.4, 19, 120], "900 K": [2.5, 3.2, 17, 120]}, "c": {"300 K": [0.12, 1.1, 7.2, 50], "600 K": [0.19, 0.79, 6.4, 52], "900 K": [1.2, 1.3, 6.0, 53]}}, "undoped_seebeck_coefficient_microvolt_per_K": {"300 K": -170, "600 K": -96, "900 K": -82}, "undoped_seebeck_coefficient_with_scattering_by_density_of_states_microvolt_per_K": {"300 K": -447, "600 K": -210, "900 K": -138}, "undoped_seebeck_coefficient_by_axis_microvolt_per_K": {"a": {"300 K": -242, "600 K": -140, "900 K": -110}, "c": {"300 K": 116, "600 K": 85, "900 K": 31}}, "undoped_conductivity_over_relaxation_time_1e18_per_ohm_m_s": {"300 K": 0.0026, "600 K": 0.31, "900 K": 2.0}, "undoped_conductivity_over_relaxation_time_by_axis_1e18_per_ohm_m_s": {"a": {"300 K": 0.0032, "600 K": 0.37, "900 K": 2.4}, "c": {"300 K": 0.0016, "600 K": 0.18, "900 K": 1.2}}, "undoped_carriers_of_each_sign_per_cm3": {"300 K": 6100000000000000.0, "600 K": 1e+18, "900 K": 8.6e+18}, "fermi_level_above_the_conduction_band_bottom_eV": {"300 K": [-0.04, 0.02, 0.13, 0.37], "600 K": [-0.14, -0.05, 0.1, 0.35], "900 K": [-0.16, -0.12, 0.05, 0.32]}, "conductivity_mass_in_electron_masses": {"300 K": [0.11, 0.12, 0.16, 0.28], "600 K": [0.15, 0.16, 0.19, 0.29], "900 K": [0.2, 0.2, 0.22, 0.3]}, "seebeck_mass_in_electron_masses": {"300 K": [0.41, 0.44, 0.69, 1.4], "600 K": [0.61, 0.63, 0.78, 1.5], "900 K": [0.85, 0.86, 0.96, 1.6]}, "highest_power_factor_over_relaxation_time_1e10_W_per_m_K2_s": {"300 K": 17, "600 K": 73, "900 K": 140}, "doping_at_that_power_factor_per_cm3": {"300 K": 1e+21, "600 K": 1e+21, "900 K": 1e+21}, "seebeck_coefficient_at_that_power_factor_microvolt_per_K": {"300 K": -41, "600 K": -86, "900 K": -123}, "with_a_coefficient_of_at_least_100_microvolt_per_K": {"highest_power_factor_over_relaxation_time_1e10_W_per_m_K2_s": {"300 K": 14, "600 K": 54}, "doping_at_that_power_factor_per_cm3": {"300 K": 7e+19, "600 K": 5e+20}, "seebeck_coefficient_at_that_power_factor_microvolt_per_K": {"300 K": -101, "600 K": -101}}, "gap_of_these_bands_eV": 0.38}, "structure": {"cell": {"a": 4.048, "c": 29.965}, "sites": [["As", "6c", 0, 0, 0.3949], ["Te", "3a", 0, 0, 0], ["Te", "6c", 0, 0, 0.2188]], "relaxed_in": "r²SCAN+rVV10", "starting_structure": "a calculated one from the Materials Project"}, "ground_state": {"method": "r²SCAN+rVV10", "program": "dft", "energy_above_hull_meV_per_atom": 17, "magnetic_order": "none"}, "notes_on_the_results": {"notes": ["The bands are r²SCAN's, corrected by a fit to HSE06's own levels at 52 k-points. Near the edges the fit misses a point that is left out of it by about 6 meV, on average.", "The bands have a gap of 0.38 eV, against a gap of 0.22 eV in r²SCAN with spin–orbit coupling.", "Within 0.3 eV of their bottom, the conduction bands have minima at Γ (one valley), at a point near k = (0, 0.1, 1.18) (6 valleys) and at a point near k = (0.12, 0.12, 0) (6 valleys, 0.13 eV higher). Here k is in the reciprocal axes of the conventional cell. Valleys with a barrier of under 15 meV between them count as one. Where two bands cross, the interpolation can make the crossing look like a valley.", "The sums count the calculated bands' states within 1.2 eV of the band edges, with BoltzTraP2's limit on the Fermi function's argument (fd._FD_XMAX) set to 60. For the second set, our script finds the mean squared velocity at each energy in bins of 0.005 meV, on up to eight randomly shifted k-meshes.", "BoltzTraP2 interpolated the bands from 3,562 k-points that symmetry leaves distinct, and misses further points near the edges by about 1 meV. The crystal's lattice planes lie up to 10.0 Å apart, so each k-point near a band edge was put on a line of 16 across the zone, at right angles to those planes. As a check, the sums were repeated with lines of half as many, and with a Fourier series that is smoother from one line to the next, each time with other random shifts. That changes the given tables of Seebeck coefficients and conductivities by 2% or less, with a coefficient's size taken as at least 86 μV/K and at most 500.", "The undoped crystal's own electrons and holes change the coefficient by 10 μV/K or more up to 10¹⁸ per cm³ at 600 K and up to 10¹⁹ at 900 K, and the second set's often at heavier doping and lower temperature too. Those values hang on the gap, and on giving electrons and holes the same relaxation time.", "The highest power factor is sought among the dopings of 10¹⁷ to 10²¹ per cm³ that give the coefficient the carriers' own sign, and leave the Fermi level within 0.5 eV of the gap. At 300, 600 and 900 K it is still rising at one of those limits. At 300 and 600 K its coefficient is under 100 μV/K in size, so the carriers' own conduction of heat would leave a poor thermoelectric.", "The remaining notes are on the crystal's structure and ground state.", "The crystal lies 17 meV per atom above another structure of this formula, a measured one (COD 9017478) in space group C2/m, whose strongest bonds, judged by their lengths, form chains.", "In r²SCAN+rVV10, a gap as narrow as this crystal's is often half the real one, or less."]}, "run_times": {"this_property": ["r²SCAN single point, 2 runs (5 atoms): 6 s (100 k-points) and 7 s (338 k-points) on 4 vCPUs (AMD EPYC).", "r²SCAN single point with band energies, 4 runs (5 atoms, 200 k-points): from 6 s (bands at 58 k-points) to 11 s (bands at 106 k-points) on 4 vCPUs (AMD EPYC), summing to 34 s.", "r²SCAN+SOC single point with band energies, 25 runs (5 atoms, 144 k-points): from 6 s (bands at 42 k-points) to 44 s (bands at 169 k-points) on 16 vCPUs, summing to 10 min.", "r²SCAN+SOC single point with band energies, 2 runs (5 atoms, 144 k-points): 12 s (bands at 8 k-points) and 13 s (bands at 12 k-points) on 4 vCPUs (AMD EPYC).", "Gaussian-process model of a hybrid's correction to the bands, 4 runs: 2 s each on 4 vCPUs (AMD EPYC), summing to 8 s.", "HSE06+SOC single point with band energies, 3 runs (5 atoms, 49 k-points, light settings): from 49 s (bands at 13 k-points) to 63 s (bands at 18 k-points) on 16 vCPUs (AMD EPYC), summing to 2.7 min.", "BoltzTraP2, band interpolation and Boltzmann transport, 2 runs (5 atoms, 6 bands): 2.4 min (2,514 irreducible k-points) and 3.8 min (3,562 irreducible k-points) on 16 vCPUs (AMD EPYC).", "BoltzTraP2, band interpolation and Boltzmann transport (5 atoms, 6 bands, 3,562 irreducible k-points): 2.3 min on 4 vCPUs (AMD EPYC).", "BoltzTraP2, band interpolation and search for valleys (5 atoms, 6 bands, 698 irreducible k-points): 30 s on 4 vCPUs (AMD EPYC).", "Together these used 5.3 vCPU-hours."]}}